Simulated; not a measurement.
{"material": "amorphous Ge₂₀As₁₉Te₆₁", "nominal_atomic_percent": {"As": 19.0, "Ge": 20.0, "Te": 61.0}, "how_its_cells_were_made": "A learned potential (a NEP) cooled 6 melts of about 100 atoms (starting temperature 1200 K) at 0.7 K/ps, under 0.3 GPa, and another, PET-MAD, annealed them. VASP, in r²SCAN+rVV10 without spin, then relaxed each glass's atoms and volume at 0 K. The melts were cooled under a load, which was chosen to bring six trial glasses near their measured densities. So fast a quench leaves more disorder than a real glass has, and the composition may really crystallise or unmix.", "cell": "Number 6 of 6. One cell's values scatter about the glass's.", "atoms_in_the_cell": {"As": 20, "Ge": 20, "Te": 62}, "structure": {"method": "A learned potential's quench, last relaxed in r²SCAN+rVV10 by our DFT code.", "cubic_cell_side_angstrom": 15.033, "positions_angstrom": {"As": [[5.26, 9.98, 4.8], [7.47, 3.83, 12.56], [5.55, 12.4, 12.4], [4.56, 10.48, 11.21], [2.16, 1.7, 11.36], [8.4, 2.11, 6.49], [1.84, 14.0, 13.48], [2.95, 11.93, 14.26], [6.2, 6.76, 7.63], [5.48, 4.18, 6.19], [13.28, 13.8, 0.22], [3.71, 6.95, 7.53], [2.32, 10.6, 12.29], [10.47, 2.76, 8.87], [3.28, 4.49, 7.26], [14.42, 4.89, 3.19], [5.95, 5.6, 13.56], [5.4, 11.31, 0.99], [3.79, 0.09, 12.32], [12.45, 1.03, 14.75]], "Ge": [[13.45, 1.98, 1.73], [11.32, 12.75, 14.09], [10.76, 2.89, 4.23], [8.26, 5.06, 1.72], [9.85, 9.82, 11.53], [11.13, 6.4, 11.36], [4.36, 14.87, 2.41], [8.76, 6.92, 13.92], [7.0, 13.2, 10.5], [7.17, 1.45, 4.43], [14.46, 8.37, 3.32], [10.85, 0.34, 8.47], [3.63, 8.69, 3.33], [0.96, 12.9, 2.36], [12.02, 13.77, 2.38], [13.06, 4.77, 11.0], [8.65, 8.79, 6.83], [10.62, 13.85, 10.45], [0.8, 7.5, 9.78], [3.64, 11.74, 9.32]], "Te": [[0.75, 11.09, 0.37], [3.49, 4.56, 13.27], [11.99, 4.16, 2.06], [5.61, 12.94, 8.18], [12.01, 2.39, 10.94], [12.74, 9.82, 1.94], [8.79, 1.92, 2.46], [1.86, 0.02, 0.86], [1.41, 9.77, 4.21], [1.67, 5.42, 5.34], [1.87, 14.4, 5.31], [2.17, 0.64, 8.94], [1.55, 13.2, 9.99], [8.67, 5.49, 10.79], [12.69, 11.76, 3.92], [14.57, 4.44, 13.12], [14.8, 7.79, 12.17], [7.57, 0.67, 10.62], [0.14, 6.67, 1.49], [2.21, 8.22, 13.42], [4.84, 1.66, 14.14], [11.78, 11.33, 7.7], [14.38, 5.57, 8.76], [12.19, 3.56, 7.03], [14.52, 1.65, 13.18], [12.28, 10.92, 12.44], [9.1, 14.64, 6.67], [6.74, 7.74, 5.17], [3.43, 7.33, 10.13], [10.07, 6.57, 7.18], [0.27, 9.67, 8.35], [6.11, 14.54, 0.42], [13.01, 0.61, 3.93], [8.32, 7.75, 1.4], [0.78, 3.03, 1.85], [4.21, 0.11, 6.29], [13.05, 12.84, 10.52], [9.7, 14.44, 12.81], [3.56, 12.35, 3.04], [3.67, 6.05, 3.53], [14.46, 2.13, 7.84], [9.33, 5.43, 4.62], [2.72, 10.35, 7.34], [5.73, 4.59, 0.95], [9.37, 4.18, 14.35], [6.39, 14.0, 4.41], [13.05, 7.37, 5.2], [11.37, 8.39, 9.66], [9.15, 11.8, 9.57], [9.42, 13.87, 1.9], [3.27, 3.97, 10.58], [4.78, 2.57, 4.18], [6.91, 9.05, 8.8], [7.11, 10.79, 13.71], [13.25, 14.63, 7.62], [6.34, 2.5, 8.13], [10.79, 7.57, 3.2], [4.52, 8.82, 0.88], [10.04, 11.31, 0.81], [10.02, 10.67, 5.63], [11.32, 7.61, 13.7], [7.09, 10.81, 3.1]]}}, "density": {"method": "The volume that VASP's r²SCAN+rVV10 gave after the learned potential's quench.", "known_error": "It was about 4% under the measured density in 32 chalcogenide glasses and films.", "g_per_cm3": 5.31}, "thermal_conductivity": {"method": "Calculated by the harmonic theory of Allen and Feldman, in r²SCAN+rVV10 without spin, by our plane-wave PAW DFT code. That relaxed the cell's atoms again at its volume, to 0.003 eV/Å, and found its force constants by perturbation theory, at 300 eV and Γ. They were interpolated to 4×4×4 wavevectors. The long-ranged forces of the Born charges are left out in this cell, where the filled and empty levels at that k-point, which may be a defect's, lie within 0.5 eV, and the levels there are smeared by 0.05 eV. A mode's diffusivity sums its couplings to the others by the heat flux, and we gave that sum's delta function a Gaussian's standard deviation of 0.29 meV, which is four spacings of the lower half of the modes. The modes have Bose–Einstein statistics, and the structure is frozen at every temperature. Anharmonicity, the long free paths of sound waves, any electrons' heat and a film's interfaces are left out.", "known_error": "It usually reads low, and it failed its check on changes. For about 35 chalcogenide glasses and films at room temperature, it gave a median of about 0.75 of the measured value, and 0.6 to 1.15 for eight in ten. Most bulk selenides read about 0.7, as did Ge₂Sb₂Te₅, the best-measured film, while one laboratory's films and two Te-rich glasses mostly read high. It followed the changes among bulk Ge–Ga–Se glasses, but among like tellurides it did worse than assuming none. Other temperatures are unchecked, and many such glasses soften or crystallise below 600 K.", "at_300_k_w_per_m_k": 0.132, "along_x_y_and_z_at_300_k_w_per_m_k": [0.119, 0.156, 0.123], "by_temperature_w_per_m_k": {"100 K": 0.124, "150 K": 0.129, "200 K": 0.131, "250 K": 0.132, "300 K": 0.132, "400 K": 0.133, "500 K": 0.133, "600 K": 0.133}}, "run_times": ["r²SCAN+rVV10 relaxation, perturbation theory and Allen–Feldman sums in our DFT code (102 atoms): 2,743 s on 16 vCPUs (AMD EPYC)."]}